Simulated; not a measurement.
{"formula": "GeI2", "space_group": "P-3m1", "property": "lattice thermal conductivity", "of": {"temperature_K": 600}, "method": {"name": "the phonons' Boltzmann equation with three-phonon, four-phonon and isotope scattering, and wave-like tunnelling between branches, on forces from r²SCAN+rVV10", "program": "The DFT code, phono3py 4.13 and FourPhonon 1.3, with our own scripts for the force constants", "known_error": "In our tests near 300 K, some in PBEsol, crystals that were too anharmonic for this method or had imaginary modes came out at 0.3 to 4 times the measured value."}, "notes": ["Wavevectors q are in the reciprocal axes of the conventional cell.", "The values leave out spin–orbit coupling.", "The remaining notes are on the crystal's structure and ground state.", "The gap of a halide in r²SCAN+rVV10 is typically 25 to 35% too narrow, by our tests.", "With spin–orbit coupling a gap in r²SCAN+rVV10 is usually too narrow, so it needn't be nearer the real one than the gap without."], "caution": "Some of these results are doubtful; see the notes after them.", "structure": {"cell": {"a": 4.223, "c": 6.895}, "sites": [["Ge", "1a", 0, 0, 0], ["I", "2d", "1/3", "2/3", 0.2534]], "relaxed_in": "r²SCAN+rVV10", "starting_structure": "a calculated one from the Materials Cloud three-dimensional crystals database, as copied in the data set Massive Atomic Diversity"}, "values": {"conductivity_W_per_m_K": null}, "ground_state": {"method": "r²SCAN+rVV10", "program": "dft", "energy_above_hull_meV_per_atom": 0, "magnetic_order": "none"}, "notes_on_the_results": {"notes": ["The conductivity isn't settled, since in displacements as large as thermal motion's at 600 K the cubic forces are 33.6% of the harmonic ones, and we trust force constants of the lattice at rest only up to 30%. The fitted force constants give no imaginary phonon.", "Its phonons' widths are on average 34.1% of their frequencies, counting none as over 100%, where we trust this perturbation theory only up to 8%. Without four-phonon scattering, whose calculated rates are unsure once they are so high, the mean width would be 18.6%. Much of the heat would pass by tunnelling between modes, which this method overestimates in a crystal of weakly bound layers, chains or molecules. The solution itself came to 0.60 W/(m K), as a mean over directions. That and the figures below may be far off, and count as no values. In our tests, crystals that were too anharmonic mostly came out at 0.4 to 0.9 times their measured conductivities, but CuI at 4 times. The force constants were fitted to the forces in 96 randomly displaced supercells, with Born charges found by perturbation theory with r²SCAN.", "By direction, the solution came to 0.76 W/(m K) in the plane of a and b, and 0.27 along c. The lowest isn't settled, since much of it is tunnelling between modes, which this method overestimates across weakly bound layers or chains.", "The heat capacity is 1.16 MJ/(m³ K). In displacements as large as classical thermal motion's, the cubic forces are 34% of the harmonic ones. The strongest bonds set that figure, which says little of a loosely held atom. Over all the modes, most of which carry little heat, the phonons' widths are on average 34.1% of their frequencies, and would be 18.6% without four-phonon scattering. Four-phonon collisions make 23% of the scattering of those that carry the heat.", "Half of the heat is carried by phonons below 33 cm⁻¹, and nine tenths below 101, in a spectrum that reaches 187. Half is carried by free paths of over 5.6 nm, in modes that hold 3.1% of the heat capacity. Half is carried by phonons that are faster than 1.6 km/s, and half by those that live longer than 3.3 ps. These medians follow whichever modes still carry the heat, so more scattering can raise them.", "By frequency, in steps of 20 cm⁻¹ from zero, the shares of the heat are 23, 43, 17, 5, 3, 4 and 4%, with 2% above 140. By branch, counted from the lowest at each wavevector, the first 6 carry 29, 27, 28, 3, 2 and 0%, and the other 3 together 12%.", "These are the 8 modes with the largest shares of the heat on this mesh of 5,733 wavevectors, each with its number of equivalent wavevectors, its frequency, speed and lifetime, and their joint share: branch 3 at q = (1/21, 0, 0), ×6, 13 cm⁻¹, 2.9 km/s, 12 ps, 1.9%; branch 3 at q = (1/21, 0, 1/13), ×6, 13 cm⁻¹, 2.6 km/s, 14 ps, 1.4%; branch 2 at q = (1/21, 0, 0), ×6, 8 cm⁻¹, 1.8 km/s, 19 ps, 1.1%; branch 3 at q = (0, 1/21, 1/13), ×6, 15 cm⁻¹, 2.8 km/s, 9.0 ps, 1.1%; branch 2 at q = (0, 1/21, 1/13), ×6, 8 cm⁻¹, 1.6 km/s, 25 ps, 1.0%; branch 3 at q = (0, 0, 1/13), ×2, 8 cm⁻¹, 2.2 km/s, 36 ps, 0.9%; branch 3 at q = (1/21, 1/21, 1/13), ×12, 23 cm⁻¹, 2.7 km/s, 5.1 ps, 0.9%; branch 1 at q = (0, 1/21, 1/13), ×6, 8 cm⁻¹, 1.5 km/s, 21 ps, 0.8%. The modes nearest Γ also stand for the longer waves that the mesh misses, so their shares, and those of the lowest frequencies, depend on the mesh. The four-phonon rates are sampled at random, so the lifetime and share of a mode that is scattered mostly that way can be far off.", "It would be 31% higher without four-phonon scattering, the same with one isotope of each element, and 1% lower by relaxation times, which treat every collision as resisting the flow. Tunnelling between modes gives 31% of it, or 0.18 W/(m K), which is left out of the shares of the heat above. Our own correction for the longest sound waves, which phono3py's mesh samples poorly, gives 3% of the conductivity. In grains of 100 nm, whose walls scatter every phonon, it is 0.56 W/(m K), or 93% as much. That includes 0.18 W/(m K) of tunnelling, which was calculated again with the walls' scattering added to the modes' widths. Of the heat in those grains, tunnelling aside, half is carried below 34 cm⁻¹ and nine tenths below 104, and the lowest three branches carry 82%. Tunnelling isn't calculated again for the mean values without four-phonon scattering and with one isotope of each element, but is held at 0.18 W/(m K).", "By the fitted force constants, the lowest optical mode at Γ is 61 cm⁻¹, moving the atoms mostly perpendicular to c, with 78% of its kinetic energy on Ge and 22% on I; and the lowest mode of the waves that double the cell, at A, is 17 cm⁻¹, moving the atoms mostly perpendicular to c, with 69% of its kinetic energy on I and 31% on Ge. Under 40 cm⁻¹ the fit can be off by tens of cm⁻¹, and can hide a weak instability. A mode can be low because its atoms are heavy, so these shares needn't show which atom is held most loosely.", "At 600 K its phonons are strongly damped. Heat then also shifts their frequencies, which is left out, and can change the value by a third or more.", "A separate calculation of its harmonic spectrum, by frozen waves, found no imaginary mode at its own wavevectors."]}, "run_times": {"this_property": ["Drawing of randomly displaced supercells: 6 s on 4 vCPUs (Intel Xeon).", "r²SCAN+rVV10 single point, 26 runs: from 12 s (27 atoms, 3 k-points) to 25 s (24 atoms, 2×2×2 k-mesh) on 4 vCPUs (AMD EPYC), summing to 8.6 min.", "r²SCAN+rVV10 single point, 74 runs: from 8 s (21 atoms, 12 k-points) to 19 s (30 atoms, 12 k-points) on 16 vCPUs (AMD EPYC), summing to 16 min.", "r²SCAN DFPT permittivity and Born charges with their ground state (3 atoms, 196 k-points, further k-points of its own for the field's response): 13 s on 4 vCPUs (AMD EPYC).", "phono3py and FourPhonon, phonon Boltzmann transport with three-phonon scattering and randomly sampled four-phonon processes, after a fit of force constants to given forces (3 atoms, 5,733 three-phonon q-points): 5.6 min on 16 vCPUs (Intel Xeon).", "Together these used 6.3 vCPU-hours."]}}